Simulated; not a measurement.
{"property": "capture of carriers at a defect's level", "host": "bulk hexagonal BN", "formula": "BN", "space_group": "P6_3/mmc", "defect": "an interstitial H", "symbol": "H_i", "level": "(+1/0)", "series": ["Capture at the levels of H_i in bulk hexagonal BN", "Capture at the (+1/0) level of H_i in bulk hexagonal BN, alone and with a neighbouring defect", "Capture at the (+1/0) level of interstitials in bulk hexagonal BN", "Capture at the (+1/0) level of interstitial H, in several hosts"], "method": "Every value is calculated by DFT, and not measured, in our plane-wave PAW DFT code. Each is under its method's name: the screened hybrid HSE06; DD-r²SCAN, which is r²SCAN with a share of 1/ε∞ = 0.262 of unscreened exact exchange; the middle-range hybrid HISS; or plain r²SCAN, whose gap is too narrow. The cell has 168 sites, on the measured lattice (Wyckoff, Crystal Structures, volume 1, 1963), with one mean-value k-point and smooth cutoffs centred on 480 eV (HSE06 and HISS) and 510 eV (DD-r²SCAN and r²SCAN). Each charge's start came from a search of many sites, shapes and spins in r²SCAN and HSE06, on an earlier build. HSE06 relaxed those starts. To find two states that a downhill path joins, one charge's structure is then given the other charge and relaxed. Each method relaxed both states at those spins, and followed each along the line through the minima, with closed shells kept unpolarised. Lower electronic states were searched for at both minima's structures, and not at the other points. The points take a looser SCF tolerance than the default, which moved a test's energy by under 0.2 meV. Where the carrier leaves its orbital on the defect, the difference of the two curves is extended as a straight line. Levels have Kumagai and Oba's correction (Phys. Rev. B 89, 195205), and count from that method's own band edges. The ions beyond the cell are added, as a second vibration that a point charge displaces, to the relaxation energies, Huang–Rhys factors, light, barriers and cross-sections. Cross-sections follow Alkauskas, Yan and Van de Walle (Phys. Rev. B 90, 075202), on each method's anharmonic curves. All take HSE06's electron–phonon coupling with the bands within 26 meV of the edge, uncorrected for the cell's charge, and a point charge's Sommerfeld factor at HSE06's harmonic mean mass. That analysis is by our own code. There is no spin–orbit coupling, dispersion term, vibrational entropy or narrowing of the gap by vibrations.", "lab_check": {"result": "This kind missed most of the marks that were set before it was compared with measurements. Only its levels passed. The figures are HSE06's, mostly for Si, Ge and GaN, and no gate oxide or silicon nitride was checked.", "levels": "Passed in HSE06 and DD-r²SCAN, and missed in the other two. 55 of 57 were found, and missed by 0.13 eV on average (10% of the gap), and by up to 0.67. DD-r²SCAN's missed by 0.13, HISS's by 0.18 and r²SCAN's by 0.28. Differences within a host missed by 0.14 eV, which is 90% of their mean size, though those over 0.2 eV had the right sign in 93% of pairs. The only three in oxides (Ga₂O₃ and ZnO) were all about 0.4 eV too shallow (34 to 71% of their depth). HSE06's gaps of GaN and AlN are 8% too narrow, and the other hybrids' 5 to 16% too wide. Oxides' gaps may be further off.", "relaxation_energies": "Missed. 20 were too large by 0.17 eV on average (53% of the measured mean), as an offset and not a factor, and the other hybrids' were larger still. In GaN about 0.07 eV of that comes from how the measured ones are defined. Changes within a host were good to 28%, and those over 0.1 eV had the right sign in 96% of pairs. Ten phonon energies were 37% too low, largely as they leave out the ions beyond the cell.", "light": "Missed. All 16 energies were too low, by 0.45 eV on average (17%; DD-r²SCAN's missed by 12% and HISS's by 11%) and by up to 1.3 in ZnO, though changes over 0.2 eV within a host all had the right sign. Ten widths in GaN were within 11% on average, but their order was unreliable.", "cross_sections": "Missed badly. 30 of 44 got a value. The 16 that release under three times their relaxation energy were off by a median factor of 10, and by up to 10⁵. The other 14 were off by a median factor of about 6,000, and by up to 10¹⁰ or more, nearly all too low, as were all 7 at attractive centres.", "barriers": "Missed. The cross-sections' own had a value for only 11, which missed by 0.02 eV on average, or as much as their size. Of the 16 classical barriers on the curves, 8 were under 0.1 eV, and the rest were 0.12 to 2.3 eV. So a high barrier or a small cross-section here doesn't show that the real capture is slow."}, "known_error": "A random sample, of 69 levels of 25 defects, was repeated in HSE06 in a cell about twice as large, at one k-point. In gaps over 2 eV the levels moved by 0.3% of the gap on average, the relaxation energies by 1.5% of their mean and the barriers by 5% of theirs. In narrower gaps those were 1.3%, 7% and 27%, the last mostly in a few cases. Cross-sections typically moved under twofold, but at worst by over 10⁵ (in Ge). By the later, fuller set of those repeats, about one in nine distances between the minima, and one in seven Huang–Rhys factors, moved by 10% or more. Searching 26 crossings in all coordinates changed their barriers by about 20% of their mean, and lowered 5 by over 0.1 eV. In a small cell, VASP's HSE06 repeated 172 sums of the two relaxation energies to 0.3% of their mean in the wider gaps, and to 0.5% in the narrower. In one more it ended in another electronic state, and was 55% higher. A barrier that rests on an extended curve is rough. Searching 61 defects again, with three times the random moves, found a lower state at 7 of their 183 stable charges (4%).", "definitions": "Q is the mass-weighted distance along the straight line from the higher charge's minimum (x = 0) to the lower's (x = 1). A charge's relaxation energy is its energy at the other's structure above its own minimum. Its phonon energy is from the cell's curvature along Q about that minimum, and its Huang–Rhys factor counts the phonons in its relaxation. A barrier on the curves is the least classical energy at which the two states meet, with the carrier at its band's edge. Tunnelling or a crossing off the line can make a real activation energy far lower, and a repulsive centre's field adds to it. Marcus's is (released − λ)²/4λ, for the mean relaxation energy λ, where the two are within twofold. A capture is inverted if it releases more than the final charge's relaxation energy. Light's energies are vertical ones, between the level and that band's edge. They're given where they lie in the gap and both charges keep the carrier on the defect, and don't show that it glows. A width is at half height, for a Gaussian. It takes one vibration along the line for all those in the cell, and so is narrower than they would give wherever soft and stiff ones both take part. A cross-section is for direct capture by many phonons alone, into one final structure, and is the coefficient over √(3kT/m), with the density-of-states mass. It leaves out capture through excited or hydrogen-like states, other vibrations, Auger capture and light, so a real one can be far larger. The carrier is taken to be in its band, though many oxides trap holes by themselves. A host's atom between the sites, with an empty site beside it, has sometimes just swung aside by about 1 Å, with its bonds whole. A small v is a vacancy.", "notes_with_values_in_HSE06_unless_they_name_another_method": ["Some of these results are doubtful; see the notes after them."], "band_gap_eV": {"HSE06": 5.54, "DD-r²SCAN": 6.74, "HISS": 6.26, "r²SCAN": 4.79}, "level_above_valence_band_eV": {"HSE06": 3.61, "DD-r²SCAN": 4.2, "HISS": 4.2, "r²SCAN": 2.9}, "distance_between_the_minima_u½Å": {"HSE06": 2.08, "DD-r²SCAN": 2.14, "HISS": 2.06, "r²SCAN": 2.3}, "longest_move_of_an_atom_Å": {"HSE06": 0.57, "DD-r²SCAN": 0.58, "HISS": 0.58, "r²SCAN": 0.57}, "part_of_each_relaxation_energy_from_ions_beyond_the_cell_eV": 0.12, "states": [{"charge": 1, "net_spin_μB": 0, "structure_in_HSE06": "One H lies between the sites, with 1 N at 1.04 Å.", "relaxation_energy_eV": {"HSE06": 3.15, "DD-r²SCAN": 3.38, "HISS": 3.61, "r²SCAN": 2.79}, "phonon_energy_meV": {"HSE06": 200, "DD-r²SCAN": 205, "HISS": 210, "r²SCAN": 188}, "Huang_Rhys_factor": {"HSE06": 16.0, "DD-r²SCAN": 17.0, "HISS": 17.0, "r²SCAN": 15.0}}, {"charge": 0, "net_spin_μB": 1, "structure_in_HSE06": "One H lies between the sites, with 1 B at 1.37 Å.", "relaxation_energy_eV": {"HSE06": 1.29, "DD-r²SCAN": 1.52, "HISS": 1.44, "r²SCAN": 1.35}, "phonon_energy_meV": {"HSE06": 74, "DD-r²SCAN": 65, "HISS": 69, "r²SCAN": 69}, "Huang_Rhys_factor": {"HSE06": 17.0, "DD-r²SCAN": 22.0, "HISS": 20.0, "r²SCAN": 18.0}}], "electron_capture": {"reaction": "H_i(+1) + e⁻ → H_i(0)", "centre": "attractive", "energy_released_eV": {"HSE06": 1.93, "DD-r²SCAN": 2.53, "HISS": 2.05, "r²SCAN": 1.89}, "barrier_rests_on_an_extended_curve_in": "HSE06, DD-r²SCAN, HISS and r²SCAN", "barrier_on_the_curves_eV": {"HSE06": 0.04, "DD-r²SCAN": "0.1 to 0.2, by where the extension begins", "HISS": 0.01, "r²SCAN": 0.02}, "emitted_light_eV": {"HSE06": 0.64, "DD-r²SCAN": 1.01, "HISS": 0.62, "r²SCAN": 0.54}, "absorbed_light_that_frees_the_carrier_eV": {"HSE06": 5.08, "DD-r²SCAN": 5.91, "HISS": 5.66, "r²SCAN": 4.68}, "direct_multiphonon_cross_section_at_300_K_cm²": {"HSE06": 1.2e-14, "HISS": 1.4e-14, "r²SCAN": 1.8e-14}, "its_range_among_the_hybrids_in_decades": 0.1, "in_HSE06": {"coupling_eV_per_u½Å": 0.0099, "coupling_taken_at": "H_i(0)", "Sommerfeld_factor_at_300_K": 25.0, "coefficient_at_300_K_cm³_per_s": 1.3e-07, "cross_section_cm²": {"150 K": 2.4e-14, "450 K": 8e-15}, "its_activation_energy_near_300_K_eV": -0.03}}, "hole_capture": {"reaction": "H_i(0) + h⁺ → H_i(+1)", "centre": "neutral", "energy_released_eV": {"HSE06": 3.61, "DD-r²SCAN": 4.2, "HISS": 4.2, "r²SCAN": 2.9}, "barrier_on_the_curves_eV": {"r²SCAN": 0.01}, "emitted_light_eV": {"HSE06": 0.47, "DD-r²SCAN": 0.83, "HISS": 0.6, "r²SCAN": 0.11}, "its_width_at_0_K_eV": {"DD-r²SCAN": 0.53}, "absorbed_light_that_frees_the_carrier_eV": {"HSE06": 4.9, "DD-r²SCAN": 5.73, "HISS": 5.64, "r²SCAN": 4.25}, "doubts_on_the_cross_section": "In HSE06 the curves cross close to the minimum at which the coupling was taken, where a coupling that is linear in the move vanishes, so the cross-section may be off tenfold or more, mostly by being too small.", "direct_multiphonon_cross_section_at_300_K_cm²": {"HSE06": 5.8e-18, "DD-r²SCAN": 3.8e-19, "HISS": 3.5e-18}, "its_range_among_the_hybrids_in_decades": 1.2, "in_HSE06": {"coupling_eV_per_u½Å": 0.017, "coupling_taken_at": "H_i(0)", "Sommerfeld_factor_at_300_K": 1.0, "coefficient_at_300_K_cm³_per_s": 4.4e-11, "cross_section_cm²": {"150 K": 7.3e-18, "450 K": 5.8e-18}, "its_activation_energy_near_300_K_eV": 0.0}}, "agreement_between_methods": {"the_level_lies": {"in the gap's upper half": "HSE06, DD-r²SCAN, HISS and r²SCAN"}, "the_lower_barrier_on_the_curves_is": {"the electron's": "HSE06 and HISS", "neither, within 0.05 eV or both too high": "r²SCAN"}, "the_electron's_capture_is": {"inverted": "HSE06, DD-r²SCAN, HISS and r²SCAN"}, "the_hole's_capture_is": {"inverted": "HSE06, DD-r²SCAN, HISS and r²SCAN"}, "range_of_λ_among_the_hybrids_as_percent_of_its_mean": 13}, "atoms_in_HSE06": {"orbital_that_takes_the_carrier": "By Löwdin's projections at x = 0.4 and one k-point, which can make like atoms differ, it has 38% on H1 (mostly s), 14% on N1 (mostly p) and 10% on B4 (mostly p), and 2% on the half of the atoms that is furthest from the defect.", "bonds_and_near_distances_that_change_most_Å_from_+1_to_0": ["N1–H1 1.037 → 2.000", "B4–H1 2.127 → 1.371", "N1–B1 1.534 → 1.454", "B2–N1 1.534 → 1.454", "B3–N1 1.534 → 1.454", "N4–B4 1.445 → 1.478"], "columns": "atom | place at x = 0, in Å from the defect's middle | move to x = 1, in Å | moments at x = 0 and 1, in μB | Bader charges likewise", "nearest_atoms": ["H1 | 0.00 0.00 0.00 | 0.00 -0.03 0.57 | 0.00 0.28 | 0.43 -0.14", "N1 | 0.00 0.00 -1.04 | 0.00 0.00 -0.40 | 0.00 0.08 | -1.99 -2.25", "B1 | 1.31 0.76 -1.27 | -0.05 -0.03 -0.12 | 0.00 0.01 | 2.28 2.29", "B2 | -1.31 0.76 -1.27 | 0.05 -0.03 -0.12 | 0.00 0.01 | 2.28 2.29", "B3 | 0.00 -1.52 -1.27 | 0.00 0.06 -0.12 | 0.00 0.01 | 2.28 2.29", "B4 | 0.00 -0.02 2.13 | 0.00 0.00 -0.19 | 0.00 0.12 | 2.27 2.17", "N2 | 1.25 0.70 2.07 | 0.02 0.01 0.05 | 0.00 0.11 | -2.28 -2.22", "N3 | -1.25 0.70 2.07 | -0.02 0.01 0.05 | 0.00 0.11 | -2.28 -2.22", "N4 | 0.00 -1.47 2.07 | 0.00 -0.02 0.04 | 0.00 0.11 | -2.28 -2.22", "B5 | 2.51 -1.45 -1.31 | -0.01 0.01 -0.03 | 0.00 0.00 | 2.29 2.29", "B6 | -2.51 -1.45 -1.31 | 0.01 0.01 -0.03 | 0.00 0.00 | 2.29 2.29"]}, "curves_in_HSE06": {"columns": "x | Q in u½Å | the cell's energy in eV above its own minimum, of H_i(+1) | of H_i(0). Brackets mark a point that the curve leaves out, as one charge's electrons are changing their state there or before it, and a dash one that wasn't obtained.", "points": ["-0.28 | -0.59 | 2.668 | (3.874)", "-0.22 | -0.46 | 1.447 | (2.676)", "-0.16 | -0.33 | 0.618 | (1.860)", "-0.12 | -0.25 | 0.337 | (1.580)", "0.00 | 0.00 | 0.000 | (1.174)", "0.20 | 0.42 | 0.468 | 1.029", "0.40 | 0.83 | 1.293 | 0.679", "0.60 | 1.25 | 2.047 | 0.319", "0.80 | 1.66 | 2.608 | 0.086", "1.00 | 2.08 | 3.027 | 0.000", "1.26 | 2.62 | 3.675 | 0.247", "1.39 | 2.88 | 4.226 | 0.662", "1.52 | 3.15 | 5.155 | 1.476", "1.63 | 3.39 | 6.452 | 2.687"]}, "host_crystal": {"primitive_cell_Å": ["2.5040 0.0000 0.0000", "-1.2520 2.1685 0.0000", "0.0000 0.0000 6.6610"], "supercell_matrix": [[-2, 3, -1], [-2, 3, 1], [5, 3, -1]], "nearest_image_Å": 12.8, "means_over_directions_in_r²SCAN": {"optical_permittivity": 3.82, "static_permittivity": 5.16, "mean_longitudinal_optical_phonon_meV": 189}, "masses_of_one_band_and_valley_in_HSE06": {"electron": {"density_of_states": 1.2, "harmonic_mean": 0.63}, "hole": {"density_of_states": 2.4, "harmonic_mean": 1.3}}}, "notes_on_the_results": {"notes_with_values_in_HSE06_unless_they_name_another_method": ["H_i(0) is never the lowest charge (a negative U), by at least 0.57 eV: +1 and -1 are equal at 3.04 eV from the valence band's edge.", "In HSE06, DD-r²SCAN, HISS and r²SCAN the carrier changes its orbital on the defect between the minima. The curves keep to one orbital, so barriers beyond that change are less sure."]}, "run_times": ["HSE06 relaxation and search for lower electronic states in our DFT code, 3 runs (169 atoms): 15 to 18 s each on one H100.", "HSE06 in our DFT code: both charges' relaxations, the points of both curves, and the searches for lower electronic states (169 atoms): 107 s on one H100.", "HSE06 relaxation of the perfect supercell, and band edges in the primitive cell, in our DFT code (168 atoms): 11 s on one H200.", "HSE06 electron–phonon couplings with the band edges in our DFT code (169 atoms): 153 s on one H100.", "DD-r²SCAN in our DFT code: both charges' relaxations, the points of both curves, and the searches for lower electronic states (169 atoms): 138 s on one H100.", "DD-r²SCAN relaxation of the perfect supercell, and band edges in the primitive cell, in our DFT code (168 atoms): 18 s on one H200.", "HISS in our DFT code: both charges' relaxations, the points of both curves, and the searches for lower electronic states (169 atoms): 152 s on one H100.", "HISS relaxation of the perfect supercell, and band edges in the primitive cell, in our DFT code (168 atoms): 29 s on one H100.", "r²SCAN in our DFT code: both charges' relaxations, the points of both curves, and the searches for lower electronic states (169 atoms): 671 s on 32 vCPUs (Intel Xeon).", "r²SCAN relaxation of the perfect supercell, and band edges in the primitive cell, in our DFT code (168 atoms): 11 s on 32 vCPUs (AMD EPYC)."]}